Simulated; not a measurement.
{"formula": "Na3Ca2WO6", "space_group": "C2/m", "property": "orbital make-up of the electronic states", "method": {"name": "r²SCAN+U (U = 3 eV on W), with Löwdin's projections of the states", "program": "our DFT code", "known_error": "In our tests on eleven compounds of Cr to Ni, VASP's U, which acts on other orbitals than our DFT code's, gave the d states 1 to 9 points more of the valence edge, in one made the lowest empty state another band's, and moved the d states' centre up by up to 0.4 eV and the anion's p down by up to 0.6 in the five where those were compared, while another choice of orbitals often changes a share by 10 to 60% of itself."}, "notes": ["Our DFT code projects the states on free atoms' orbitals, made orthogonal by Löwdin's method, and our own script averages over energy, so counts and shares are approximate.", "A shell's centre is the mean energy of the middle 80% of its filled states, over all its element's atoms, and its marks are the means around their 10% and 90% points. Its count includes its share of the bonds, so a formally empty shell has one too.", "What a shell has below the lowest energy that is counted, as in the 2s bands of N, O and F, is left out, so its count can be short.", "Energies are from the valence-band top, and states are counted down to −12 eV. A shell may have gaps between its marks, so its centre is a mean and needn't be a level. Weight in a distant band can pull a mark far out, and the centre too.", "The U lowers the filled states of the shell that it acts on and raises the empty ones, so these figures depend on its size.", "The shares of the highest filled and the lowest empty state are means over any states that are degenerate with them. Those within 0.3 eV can differ, since a flatter band nearby can outweigh that state.", "The rest of the states lies in shells that aren't named, such as most elements' outer s, or in no orbital, as between the atoms. Most metals' empty p shells aren't projected on, so their neighbours' counts and shares take in part of that weight.", "The empty d shell of Ca is projected on for the shares, and not for the counts.", "The d shell of Ca is wide enough to take in part of the neighbours' states, so its weight in the filled states can be too high.", "These states are calculated without spin–orbit coupling, which would split W 5d.", "The remaining notes are on the crystal's structure and ground state.", "The gap in r²SCAN+U may be too narrow, but a U on Mo or W can also open a gap in a crystal that is really a metal.", "The magnetic orders were compared without spin–orbit coupling, which is strong on W, and can change which is lowest.", "r²SCAN+U can choose the wrong magnetic order, or give one to a crystal that really has none.", "A U can give moments to a compound with one d electron that really has none, as it does the metal SrVO₃, and VO₂, whose ions really pair."], "caution": "The crystal's structure or ground state is in some doubt; see the notes after the results.", "values": {"filled_shells": {"W 5d": {"electrons_per_atom": 3.3, "centre_eV": -5.03, "lower_mark_eV": -6.1, "upper_mark_eV": -0.6}, "O 2p": {"electrons_per_atom": 5.2, "centre_eV": -3.76, "lower_mark_eV": -5.7, "upper_mark_eV": -2.6}}, "shares_within_0.3_eV_of_the_valence_band_top_percent": {"W 5d": 49, "O 2p": 43, "Ca 3d": 2, "the rest": 5}, "shares_within_0.3_eV_of_the_conduction_band_bottom_percent": {"W 5d": 66, "O 2p": 24, "Ca 3d": 3, "the rest": 7}, "shares_of_the_highest_filled_state_percent": {"W 5d": 50, "O 2p": 43, "Ca 3d": 2, "the rest": 4}, "shares_of_the_lowest_empty_state_percent": {"W 5d": 62, "O 2p": 21, "Ca 3d": 7, "the rest": 10}}, "structure": {"cell": {"a": 5.706, "b": 9.881, "c": 5.731, "beta": 109.54}, "sites": [["Na", "2a", 0, 0, 0], ["Na", "4g", 0, 0.3327, 0], ["Ca", "4h", 0, 0.17, 0.5], ["W", "2d", 0, 0.5, 0.5], ["O", "4i", 0.2864, 0, 0.6999], ["O", "8j", 0.2221, 0.3519, 0.7169]], "relaxed_in": "r²SCAN+U (U = 3 eV on W)", "starting_structure": "a calculated one, made by putting other elements into a structure from the Materials Project or the Crystallography Open Database and relaxing it with the learned potential PET-OMat"}, "ground_state": {"method": "r²SCAN+U", "program": "our DFT code", "energy_above_hull_meV_per_atom": 30, "magnetic_order": "antiferromagnetic"}, "notes_on_the_results": {"notes": ["The remaining notes are on the crystal's structure and ground state.", "The lowest calculated mixture of competing phases rests on the fitted energy of W, with which that metal's compounds are usually off by 0.1 eV for each of its atoms, and seldom by over 0.3. Alloys and other metal-rich compounds of W are left out in r²SCAN+U, and one of them might lower the mixture.", "The electrons with a U may settle in several states, and this is the lowest that a search found in this cell."]}, "run_times": {"this_property": ["Our DFT code, r²SCAN+U single point with density of states, 2 runs (24 atoms, 75 k-points, 720-point k-mesh for the density of states, spin-polarised): 2.3 to 2.4 min each on 16 vCPUs (Intel Xeon).", "Of these, the runs added for the analysis of the shells (methods run: r²SCAN+U) used 38 vCPU-minutes.", "Of these, the runs added for the analysis of the band edges (methods run: r²SCAN+U) used 37 vCPU-minutes.", "A calculation may also rest on runs that weren't added for it."]}}